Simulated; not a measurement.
{"formula": "Zr4CBi2N", "space_group": "P-3m1", "property": "Bader charges", "method": {"name": "r²SCAN, with Bader's analysis of the density", "program": "our DFT code", "known_error": "In our tests on over 100 crystals, our DFT code's and VASP's mean charges of an element differed by 0.01 e in the median, and by about 0.3 e at most, in perchlorates, where our DFT code's match a calculation with all the electrons."}, "notes": ["Sites are numbered by element in the order of the structure's list, and are given only where an element's atoms differ by 0.05 e or more.", "A Bader charge is not an oxidation state: in a salt it's usually smaller, and in an alloy it also counts how the atoms share the space.", "Our own script averages the atoms' charges, and gives any maximum of the density on a bond between two like atoms of a non-metal or metalloid to those atoms.", "Electrons between the atoms, as in an electride, count as an atom's unless the density has a maximum there.", "The values leave out spin–orbit coupling."], "values": {"mean_charges_e": {"Zr": 1.56, "C": -2.24, "Bi": -1.0, "N": -1.98}, "charges_of_unlike_sites_e": {"Zr1": 1.61, "Zr2": 1.5}, "mean_basin_volumes_Å3": {"Zr": 14.5, "C": 15.9, "Bi": 30.5, "N": 13.3}}, "structure": {"cell": {"a": 3.5, "c": 13.957}, "sites": [["Zr", "2d", "1/3", "2/3", 0.0852], ["Zr", "2d", "1/3", "2/3", 0.4205], ["C", "1a", 0, 0, 0], ["Bi", "2d", "1/3", "2/3", 0.7455], ["N", "1b", 0, 0, 0.5]], "relaxed_in": "r²SCAN", "starting_structure": "a calculated one from the Open Quantum Materials Database"}, "ground_state": {"method": "r²SCAN", "program": "our DFT code", "energy_above_hull_meV_per_atom": 90, "magnetic_order": "none"}, "run_times": {"this_property": ["Our DFT code, r²SCAN single point with Bader charges (8 atoms, 784 k-points): 21 s on 4 vCPUs (AMD EPYC)."]}}